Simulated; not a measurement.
{"step": "cyclo[CCH(O)CH2CH2CCHCHCH]* → cyclo[C(O)CCHCHCHCCH2CH2]* + H*", "face": "Rh(211)", "about": "Part of a network of reactions for the thermal atomic layer deposition of Rh on itself. The slab was cut from the crystal at rev-vdW-DF2's lattice (a = 3.811 Å), and is 8.4 Å thick, with its lowest 50% of atoms held. It has (111) terraces three atoms wide, between (100) steps. In rev-vdW-DF2's tests of this slab with Cl, CO and an adatom, a finer k-mesh than the energies' moved an energy of adsorption by up to 0.02 eV (1.3%), a wider cell (where the site was the same) by 0.006 eV (0.4%), and more held layers by 0.03 eV (1.7%), where the percentages are of those energies' mean size. The clean slab has no moment in rev-vdW-DF2, but r²SCAN+rVV10 has a magnetic state that is 2 meV an atom lower, which isn't used.", "method": "Plane-wave PAW DFT in our DFT code. rev-vdW-DF2 made the structures and vibrations, from starts that learned potentials proposed, and r²SCAN+rVV10, optB88-vdW and RPBE are single points on those structures. optB88-vdW is close kin to rev-vdW-DF2, so their agreement shows little, and RPBE has no dispersion, so it binds large fragments too weakly. A star marks what is adsorbed. Each fragment is alone in its cell on a clean face, where a film that grows is crowded and rough. Energies are electronic, with no zero-point energy unless they say so. The slab is Rh72, with its lowest 36 atoms held, in a cell of 1.07 nm² by 25 Å, with a dipole correction. Its k-mesh is 2×2 shifted for structures and 3×3 for energies, which are extrapolated from a Gaussian smearing of 0.2 eV. Each energy had a search for lower electronic states. rev-vdW-DF2's also tested for a magnet, and the other methods have spin only where it found one. Wavenumbers are with the slab held still, so by the reduced mass the stretch of a bond to one of its atoms is too low, by up to about half where that atom is much the lighter. Reactants and products are each at their lowest found, and apart, from runs that aren't among those timed here. Atoms count as bonded within 1.22 times the sum of their covalent radii plus 0.1 Å, and hollows of different stacking aren't told apart.", "search": "The learned potential PET-MAD began 18 scans and 40 guesses with the bonds half made, and refined the lowest, which it also tried at 24 other places. Another learned potential climbed from 32 copies of the lowest tops. DFT tried 2 of the lowest paths, and a lower one may exist. Moves between sites and conformers are taken to be faster than the step. One calculator jumped between all these structures, which is the likely cause of any warning on its trajectory's energy.", "known_errors": ["Against 15 barriers of small molecules on Ru, Rh, Ir and NiAl, derived from measurements (three are those of functionals that match molecular beams, one of them RPBE), the mean absolute error was 0.41 eV (46% of the mean size) in rev-vdW-DF2, 0.50 (55%) in r²SCAN+rVV10, 0.35 (39%) in optB88-vdW and 0.16 (18%) in RPBE. On average rev-vdW-DF2 put the 7 from the gas 0.56 eV (77%) too low, the 5 splittings on the surface 0.29 eV (31%) too low and the 3 recombinations 0.28 eV (22%) too high. In rev-vdW-DF2, 29 differences between them of over 0.2 eV (0.87 on average) were 58% off, and 86% had the right sign. So rev-vdW-DF2 missed our pass mark (0.2 eV and 25%, with differences under 50% off and 85% right in sign). RPBE met it. Trends between faces are barely tested. No measured case had a halogen, a precursor or a large ligand, or was on Mo or a silicide.", "A random 162 steps were searched again on PET-MAD alone, about three times as hard and from another seed. In rev-vdW-DF2 its top was over 0.1 eV lower (about 14% of a typical barrier) in 24, and that much higher in 11. Only 10 of the lower ones were converged saddles that lead to the products, and those were at most 0.5 eV lower.", "As a test of the program alone, VASP made r²SCAN+rVV10 single points on the same structures for 1099 steps of smaller fragments without spin. Its barriers differed from our DFT code's by a mean 0.004 eV (0.6% of their mean size), and by at most 0.03."], "outcome": "The top is a saddle that was converged on DFT's forces, with a negative curvature along its mode. DFT relaxations from its two sides gave the structures before and after it. Those could stop at 0.05 eV/Å, so either may be a shelf and no true minimum.", "top_above_the_reactants_eV": {"rev-vdW-DF2": 0.58, "r²SCAN+rVV10": 0.56, "optB88-vdW": 0.66, "RPBE": 0.66, "range": "0.10 eV, 16% of their mean size (0.10 eV without RPBE)"}, "reaction_energy_eV": {"rev-vdW-DF2": -0.23, "r²SCAN+rVV10": -0.29, "optB88-vdW": -0.2, "RPBE": -0.26, "range": "0.09 eV, 37% of their mean size (0.09 eV without RPBE)", "signs": "agree"}, "rates": {"about": "By transition-state theory, at kT/h over the highest in free energy of the top and the two sides, with no tunnelling, diffusion or count of equivalent paths. Where two fragments meet, a constant is per site, and is to be multiplied by both coverages. The adsorbate's atoms vibrate harmonically on a rigid slab, with imaginary modes and those under 50 cm⁻¹ raised to that, which understates the entropy of what is loosely bound.", "°C": [200, 300, 400], "forward": {"rev-vdW-DF2_zero_point_change_to_the_top_eV": -0.19, "rev-vdW-DF2_prefactor_over_the_top_at_300_°C_per_s": "2.4e+13", "log10_rate_constant_per_s": {"rev-vdW-DF2": [9.2, 10.0, 10.6], "r²SCAN+rVV10": [9.4, 10.2, 10.7], "optB88-vdW": [8.3, 9.3, 10.0], "RPBE": [8.3, 9.3, 10.0], "range": [1.1, 0.9, 0.7], "range_without_RPBE": [1.1, 0.9, 0.7]}}, "backward": {"rev-vdW-DF2_zero_point_change_to_the_top_eV": -0.04, "rev-vdW-DF2_prefactor_over_the_top_at_300_°C_per_s": "7.1e+12", "log10_rate_constant_per_s": {"rev-vdW-DF2": [4.6, 6.1, 7.1], "r²SCAN+rVV10": [4.1, 5.7, 6.8], "optB88-vdW": [4.1, 5.7, 6.8], "RPBE": [3.4, 5.1, 6.3], "range": [1.2, 1.0, 0.8], "range_without_RPBE": [0.5, 0.4, 0.3]}}}, "in_rev-vdW-DF2": {"apart": {"cyclo[CCH(O)CH2CH2CCHCHCH]*": "O to 2 Rh; C to 2 Rh (×2); C to 1 Rh (×3)", "H*": "H to 2 Rh", "cyclo[C(O)CCHCHCHCCH2CH2]*": "O to 2 Rh; C to 2 Rh (×2); C to 1 Rh (×3)"}, "along_the_path": {"before": {"eV_against_the_top_on_the_structures_mesh": -0.27, "parting_C2–H3_Å": 1.13, "bonded": "O to 2 Rh; C to 2 Rh (×2); C to 1 Rh (×3)"}, "top": {"eV_against_the_top_on_the_structures_mesh": 0.0, "parting_C2–H3_Å": 1.54, "bonded": "O to 2 Rh; H to 1 Rh; C to 2 Rh (×2); C to 1 Rh (×3)"}, "after": {"eV_against_the_top_on_the_structures_mesh": -0.78, "parting_C2–H3_Å": 3.45, "bonded": "O to 2 Rh; H to 2 Rh; C to 2 Rh (×2); C to 1 Rh (×3)"}}, "at_the_top": {"bonds_to_the_slab_Å": {"O1–Rh(s)": [2.11, 2.37], "H3–Rh(s)": [1.7], "C4–Rh(s)": [2.04, 2.04], "C5–Rh(s)": [2.12], "C7–Rh(s)": [2.35], "C9–Rh(s)": [2.16], "C11–Rh(s)": [2.04, 2.07]}, "own_bonds_Å": {"O1–C2": 1.33, "C2–C4": 1.49, "C4–C5": 1.49, "C5–C7": 1.46, "C7–C9": 1.43, "C9–C11": 1.47, "C11–C12": 1.51, "C2–C15": 1.52, "C12–C15": 1.54}, "bader_charge_e": -0.76, "bader_charges_e": {"O1": -1.03, "C2": 0.66, "C4": -0.18, "C5": -0.07, "C7": -0.08, "C9": -0.1, "C11": -0.19, "C12": 0.05, "C15": 0.04}, "work_function_eV": {"clean": 5.15, "with_it": 4.27}, "d_band_centre_of_the_bonded_atoms_when_clean_eV": -1.73, "largest_move_of_a_slab_atom_Å": 0.14, "wavenumbers_cm-1": "769i 99 133 146 205 242 263 290 320 334 387 425 451 506 533 569 628 669 737 746 775 790 817 839 882 905 908 940 993 1024 1069 1109 1122 1142 1173 1218 1254 1262 1289 1321 1355 1385 1393 1398 2789 2901 2916 2977 2985 2988 3055", "structure_Å": "O1 0.00 0.00 1.53; C2 0.60 1.17 1.35; H3 -0.35 1.87 0.36; C4 1.87 1.21 0.55; C5 3.21 1.04 1.19; H6 3.44 0.06 1.63; C7 3.86 2.19 1.82; H8 4.70 1.97 2.48; C9 3.29 3.50 1.87; H10 3.66 4.18 2.66; C11 1.99 3.80 1.26; C12 0.72 3.63 2.09; H13 0.79 4.25 3.00; H14 -0.16 4.00 1.53; C15 0.47 2.17 2.49; H16 1.22 1.85 3.24; H17 -0.52 2.05 2.94; Rh(s) 0.33 -1.47 0.06; Rh(s) -1.84 0.25 0.05; Rh(s) -0.39 2.04 -1.33; Rh(s) 1.75 0.31 -1.28; Rh(s) 2.03 2.89 -0.59; Rh(s) 4.22 1.12 -0.67; Rh(s) 4.53 3.65 0.11; Rh(s) 2.35 5.40 0.05"}}, "run_times": ["a search for a fragment's poses with the learned potential PET-MAD (89 atoms): 725 s on 16 vCPUs (AMD EPYC).", "a search for a step's saddles with the learned potential PET-MAD (89 atoms): 877 s on 16 vCPUs (AMD EPYC).", "rev-vdW-DF2 search for a saddle and its ends in our DFT code, with the learned potential PET-MAD choosing the steps, 2 runs (89 atoms): 682 to 1,531 s each on 16 vCPUs (AMD EPYC).", "rev-vdW-DF2 relaxation of a slab in our DFT code (72 atoms): 34 s on 16 vCPUs (AMD EPYC).", "rev-vdW-DF2 single point on a slab in our DFT code, with a search for lower electronic states, 3 runs (72 to 89 atoms): 25 to 363 s each on 16 vCPUs (AMD EPYC).", "r²SCAN+rVV10 single point on a slab in our DFT code, with a search for lower electronic states, 2 runs (72 to 89 atoms): 122 to 259 s each on 16 vCPUs (AMD EPYC).", "optB88-vdW single point on a slab in our DFT code, with a search for lower electronic states, 2 runs (72 to 89 atoms): 38 to 75 s each on 16 vCPUs (AMD EPYC).", "RPBE single point on a slab in our DFT code, with a search for lower electronic states, 2 runs (72 to 89 atoms): 29 to 135 s each on 16 vCPUs (AMD EPYC, Intel Xeon).", "searches for saddles and their ends with a learned potential, and not DFT (89 atoms): 26 s on one shared H100.", "rev-vdW-DF2 force constants of an adsorbate by finite differences in our DFT code, 3 runs (89 atoms): 616 to 1,515 s each on 16 vCPUs (AMD EPYC, Intel Xeon)."]}